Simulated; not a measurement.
{"formula": "Ag2F5", "space_group": "C2/m", "property": "band gap", "method": {"name": "HSE06, without phonons or spin–orbit coupling", "program": "dft", "known_error": "We have no test on such magnets, and in our tests on 44 magnetic insulators of 3d metals HSE06 missed the measured gap by 0.7 eV on average."}, "notes": ["Whether the gap is direct is judged in the zone of the magnetic cell, which is twice as large as the crystal's primitive cell and folds its bands.", "The remaining notes are on the crystal's structure and ground state.", "r²SCAN can choose the wrong magnetic order, or give one to a crystal that really has none."], "values": {"band_gap_eV": 1.72, "gap_type": "indirect", "least_direct_gap_eV": 1.77, "sizes_of_the_largest_moments_within_atomic_spheres_μB": {"Ag": 0.56}}, "structure": {"cell": {"a": 7.89, "b": 12.717, "c": 4.899, "beta": 125.93}, "sites": [["Ag", "2a", 0, 0, 0], ["Ag", "2b", 0, 0.5, 0], ["Ag", "4f", 0.25, 0.25, 0.5], ["F", "4g", 0, 0.1532, 0], ["F", "4h", 0, 0.2863, 0.5], ["F", "4i", 0.2985, 0, 0.2865], ["F", "8j", 0.2166, 0.39, 0.2305]], "relaxed_in": "r²SCAN", "starting_structure": "a calculated one from the Alexandria database"}, "ground_state": {"method": "r²SCAN", "program": "dft", "energy_above_hull_meV_per_atom": 0, "band_gap_eV": 0.34, "magnetic_order": "antiferromagnetic"}, "notes_on_the_results": {"notes": ["The remaining notes are on the crystal's structure and ground state.", "The crystal's relaxation began in space group P-1 with 14 atoms in the primitive cell, and ended within 0.03 Å of the higher symmetry of space group C2/m."]}, "run_times": {"this_property": ["HSE06 single point with band energies (28 atoms, 3×3×3 k-mesh, bands at 9 k-points, spin-polarised): 94 s on 16 vCPUs (AMD EPYC)."]}}